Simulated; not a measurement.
{"formula": "Rb3Y2(BO3)3", "space_group": "Pna2_1", "property": "orbital make-up of the electronic states", "method": {"name": "r²SCAN, with Löwdin's projections of the states", "program": "our DFT code", "known_error": "In our tests on 61 crystals, our DFT code and VASP agreed within 0.05 eV on a centre and 1 point on a share nine times in ten, but another choice of orbitals often changes a share by 10 to 60% of itself, and typically moves a centre by 0.1 eV, or by 0.3 for an early metal's d and 0.7 for a metal's p."}, "notes": ["Our DFT code projects the states on free atoms' orbitals, made orthogonal by Löwdin's method, and our own script averages over energy, so counts and shares are approximate.", "A shell's centre is the mean energy of the middle 80% of its filled states, over all its element's atoms, and its marks are the means around their 10% and 90% points. Its count includes its share of the bonds, so a formally empty shell has one too.", "What a shell has below the lowest energy that is counted, as in the 2s bands of N, O and F, is left out, so its count can be short.", "Energies are from the valence-band top, and states are counted down to −12 eV, or −17 for Rb 4p. A shell may have gaps between its marks, so its centre is a mean and needn't be a level. Weight in a distant band can pull a mark far out, and the centre too.", "The shares of the highest filled and the lowest empty state are means over any states that are degenerate with them. Those within 0.3 eV can differ, since a flatter band nearby can outweigh that state.", "The d shell of Y is wide enough to take in part of the neighbours' states, so its weight in the filled states can be too high.", "These states are calculated without spin–orbit coupling, which would split Rb 4p.", "The remaining notes are on the crystal's structure and ground state.", "The gap in r²SCAN is typically 20 to 30% too narrow, by our tests."], "caution": "Some of these results are doubtful; see the notes after them.", "structure": {"cell": {"a": 8.701, "b": 9.59, "c": 12.225}, "sites": [["Rb", "4a", 0.0948, 0.1955, 0], ["Rb", "4a", 0.147, 0.3581, 0.3499], ["Rb", "4a", 0.2044, 0.5332, 0.0133], ["Y", "4a", 0.0096, 0.0083, 0.2623], ["Y", "4a", 0.1432, 0.3863, 0.6948], ["B", "4a", 0.0358, 0.848, 0.0285], ["B", "4a", 0.1361, 0.675, 0.6859], ["B", "4a", 0.1686, 0.6964, 0.305], ["O", "4a", 0.0244, 0.9045, 0.9253], ["O", "4a", 0.0392, 0.2726, 0.5554], ["O", "4a", 0.0385, 0.6212, 0.3203], ["O", "4a", 0.0443, 0.5875, 0.6257], ["O", "4a", 0.1174, 0.8179, 0.6839], ["O", "4a", 0.1204, 0.9183, 0.107], ["O", "4a", 0.1738, 0.8377, 0.3325], ["O", "4a", 0.197, 0.1413, 0.7596], ["O", "4a", 0.2476, 0.6103, 0.7514]], "relaxed_in": "r²SCAN", "starting_structure": "a measured one from the Crystallography Open Database"}, "values": {"filled_shells": {"Rb 4p": {"electrons_per_atom": 5.9, "centre_eV": -9.24, "lower_mark_eV": -9.8, "upper_mark_eV": -8.8}, "Y 4d": {"electrons_per_atom": 1.2, "centre_eV": -2.93, "lower_mark_eV": -5.6, "upper_mark_eV": -0.8}, "B 2p": {"electrons_per_atom": 1.1, "centre_eV": -3.91, "lower_mark_eV": -5.1, "upper_mark_eV": -3.2}, "O 2p": {"electrons_per_atom": 5.0, "centre_eV": -2.27, "lower_mark_eV": -5.0, "upper_mark_eV": -0.4}}, "shares_within_0.3_eV_of_the_valence_band_top_percent": {"O 2p": 95, "Y 4d": 3, "the rest": 2}, "shares_within_0.3_eV_of_the_conduction_band_bottom_percent": {"Y 4d": 5, "O 2p": 3, "B 2p": 1, "the rest": 92}, "shares_of_the_highest_filled_state_percent": {"O 2p": 96, "Y 4d": 1, "the rest": 2}, "shares_of_the_lowest_empty_state_percent": {"Y 4d": 3, "O 2p": 1, "the rest": 95}}, "ground_state": {"method": "r²SCAN", "program": "our DFT code", "energy_above_hull_meV_per_atom": 0, "magnetic_order": "none"}, "notes_on_the_results": {"notes": ["The highest energy at which Rb 4p holds most of the states is −8.81 eV, and the next band begins 2.85 eV above that.", "The rest of the states lies in shells that aren't named, such as most elements' outer s, or in no orbital, as between the atoms. At the conduction-band bottom it is so large that the named shells are a poor description. Most metals' empty p shells aren't projected on, so their neighbours' counts and shares take in part of that weight."]}, "run_times": {"this_property": ["Our DFT code, r²SCAN single point with density of states (68 atoms, 3×3×3 k-mesh, 210-point k-mesh for the density of states): 6.7 min on 16 vCPUs (AMD EPYC)."]}}